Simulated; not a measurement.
{"material": "amorphous SiO₂/largely crystalline HfO₂ with an oxide layer of 50% Ge and 50% Li, at 3.6×10¹⁴ cations/cm²", "family": "thinner and thicker dipole layers between amorphous silica and largely crystalline hafnia", "design": {"dopant": "Li", "codopant": "Ge", "share": 50, "cations": 4}, "added_cations_1e14_per_cm2": {"Ge": 1.81, "Li": 1.81}, "method": "Learned potentials made this structure. NEP89 quenched the two films, and PET-MAD relaxed them, and then, with every mass set to 25 u, melted the middle of the stack at 5000 K, held it at 3200 K for 4.5 ps, cooled it to 1400 K in 9 ps and then to 100 K, and relaxed it. r²SCAN at 500 eV (PAW, Γ point, dipole correction) then relaxed it for up to 12 steps, towards 0.12 eV/Å. Atoms tagged 0 stayed where the potentials put them, and those tagged 2 moved as one body. The undoped stacks' and crystalline oxides' values were calculated beforehand in the DFT code, with the same PAW files. A threshold shift is the vacuum step of a blank, which is the same stack with a layer of HfO₂, less this stack's. The blank's layer has as many cations as this one. What HSE06 adds to the blank is taken from a blank with eight. No cell was tested for whether bonds still join the silica to the hafnia.", "check_against_measurements": "At this dose the method failed its check. With La, Al and Y, mean shifts from the blank were 0.165 V off, where predicting no shift gives 0.166, though the three came out in the measured order. From the stack with no layer, which wasn't the check's zero, they were 0.05 V off. The measured values were interpolated or scaled from other doses, and the other elements and quantities are unchecked at this one. No measured shift was compared for Ge. No measured shift was compared for Li.", "limits": "There is no silicon channel, gate metal or fixed charge, and the layer was put at the interface by hand. The potentials have no explicit long-range electrostatics. PET-MAD's energies favour large dipoles more than r²SCAN's do, so it probably exaggerates differences between layers. The slab's free faces can set its gap. The melt's height is fixed by an assumed volume for each oxide, which the added thickness mostly repeats.", "note": "This is one small glass. Its step scatters from glass to glass by 0.6 to 1.2 V, depending on the layer, so only the mean of many is a prediction. A state's shares are as the DFT code divides it among the atoms, and another division would give other shares.", "zero_of_the_shifts": "The blank only adds HfO₂ to HfO₂, which should shift nothing, yet its vacuum step lies 0.21 ± 0.05 V from that of the stack with no layer, for an unknown cause. So the zero of these shifts is unsure by about that much, and those from the blank were mostly more negative than the measured ones.", "threshold_shift_of_all_cells_V": {"mean": -0.476, "standard_error": 0.076, "cells": 126, "mean_from_the_stack_with_no_layer": -0.257}, "r2SCAN": {"vacuum_step_hafnia_less_silica_eV": -1.112, "slab_gap_eV": 4.187, "highest_filled_state_shares": {"Si": 0.0, "O": 0.94, "Hf": 0.05, "Li": 0.0, "Ge": 0.0}, "lowest_empty_state_shares": {"Si": 0.01, "O": 0.49, "Hf": 0.34, "Li": 0.01, "Ge": 0.16}, "threshold_shift_V": -0.419, "largest_force_left_eV_per_angstrom": 0.113, "dopants": {"Ge": {"effective_coordination_number": 3.96, "oxygen_bond_angstrom": 1.777, "share_of_its_oxygens_on_Si": 0.12, "share_of_its_oxygens_on_Hf": 0.88}, "Li": {"effective_coordination_number": 3.86, "oxygen_bond_angstrom": 2.086, "share_of_its_oxygens_on_Si": 0.25, "share_of_its_oxygens_on_Hf": 1.0}}, "Si_O_Si_bridges": 41, "oxygens_on_one_Si": 14, "O_O_bonds": 0}, "structure_from_the_learned_potentials": {"cell_angstrom": [10.5, 10.5, 27.0], "elements": "Si O O Si O O O O O O O O O O Si O O O O Si O Si O Si O O O Si O O Si O Si Si O O O O O Si O O Si Si Si Si Si O O O O O O Si Si O O O Si Si Si Si O O O O O O Si Si O O O O Hf O O Hf Hf O O Hf O O O O O Hf Hf O O Hf Hf O O Hf O O O O O Hf O O O Hf Hf Hf O O Hf O O O Hf O O O O O O O O Hf O Hf Hf Hf Hf O O O O O O O O Hf Hf Hf Hf O O O Li Ge Ge O O O Li O O", "tags": "100111110011010010000000101011011001100100010100000110010011110011111001221221222221111112221121211121212221121212221122112211212111221212221111111111111", "positions_angstrom": [[5.626, 5.182, 9.771], [6.033, 1.217, 6.131], [3.886, 8.082, 8.447], [2.98, 5.094, 11.614], [0.151, 9.957, 13.93], [9.749, 7.235, 11.001], [9.805, 0.8, 9.671], [6.168, 3.684, 10.266], [4.447, 2.524, 7.858], [1.002, 2.716, 5.094], [2.63, 3.519, 11.782], [6.295, 1.133, 11.299], [8.086, 0.843, 7.817], [1.38, 7.779, 9.524], [3.244, 1.565, 8.388], [6.092, 9.52, 7.663], [1.619, 5.933, 11.313], [9.304, 9.105, 7.866], [6.905, 5.936, 5.86], [1.547, 9.244, 5.698], [5.449, 5.414, 8.11], [9.769, 4.477, 8.327], [0.288, 3.91, 7.227], [2.596, 6.413, 5.821], [8.891, 5.0, 15.933], [10.462, 9.365, 5.419], [7.82, 9.716, 10.021], [6.982, 0.121, 6.834], [7.769, 0.236, 14.054], [4.136, 5.355, 10.486], [2.14, 1.703, 5.709], [4.841, 9.949, 14.708], [3.221, 9.642, 14.629], [4.805, 9.402, 8.634], [7.857, 9.764, 5.765], [8.918, 3.266, 8.933], [2.614, 0.328, 13.749], [8.753, 5.523, 7.637], [1.642, 5.239, 5.223], [1.756, 2.356, 11.086], [5.622, 3.816, 5.959], [9.032, 7.354, 5.802], [8.516, 5.862, 6.073], [6.5, 10.072, 10.929], [4.952, 2.414, 6.307], [9.498, 2.347, 10.127], [9.152, 8.893, 6.231], [4.192, 6.049, 5.802], [2.104, 0.169, 5.157], [2.278, 7.878, 5.116], [9.487, 4.816, 5.212], [2.717, 1.76, 9.909], [6.42, 3.224, 18.24], [5.515, 5.344, 6.474], [2.284, 7.912, 8.198], [5.179, 9.567, 10.169], [2.138, 6.531, 7.376], [2.01, 1.713, 7.345], [8.814, 10.317, 8.856], [1.069, 0.813, 13.703], [0.559, 6.597, 10.293], [6.786, 2.721, 11.46], [3.814, 0.082, 8.225], [1.738, 9.137, 7.302], [0.074, 5.404, 9.353], [0.437, 3.004, 10.421], [5.667, 7.195, 14.342], [6.316, 5.241, 15.976], [7.98, 1.294, 15.204], [0.465, 4.179, 5.637], [3.65, 2.209, 5.36], [8.448, 2.8, 14.74], [7.46, 10.116, 21.839], [2.212, 3.104, 21.856], [5.034, 10.288, 16.863], [2.212, 10.109, 21.844], [4.656, 6.602, 21.906], [2.432, 8.445, 17.775], [6.085, 3.105, 20.365], [9.9, 3.108, 21.902], [7.46, 3.112, 21.833], [0.84, 10.11, 20.373], [9.901, 6.612, 21.896], [3.379, 5.663, 13.07], [1.062, 1.35, 12.158], [1.11, 9.986, 18.234], [6.8, 8.851, 16.161], [7.395, 4.487, 14.311], [10.403, 6.496, 16.629], [2.212, 6.612, 21.855], [4.656, 3.099, 21.9], [0.842, 3.111, 20.382], [6.649, 9.056, 14.198], [8.033, 5.62, 12.904], [10.225, 4.859, 20.087], [7.728, 8.215, 17.79], [2.248, 8.357, 19.893], [8.908, 6.547, 18.033], [9.069, 1.089, 16.434], [4.088, 1.551, 16.967], [7.496, 8.359, 19.888], [2.187, 6.344, 14.63], [10.223, 8.361, 20.081], [1.141, 6.66, 18.277], [2.251, 4.862, 19.9], [8.754, 8.36, 21.47], [3.504, 1.352, 21.478], [7.649, 1.681, 17.881], [9.403, 8.307, 16.195], [7.498, 4.867, 19.884], [2.392, 1.067, 17.773], [4.655, 10.102, 21.903], [2.722, 9.95, 16.157], [9.901, 10.11, 21.896], [8.751, 1.36, 21.467], [7.495, 1.36, 19.881], [6.609, 1.336, 16.133], [6.45, 3.343, 12.92], [10.224, 1.363, 20.083], [4.968, 1.353, 20.081], [1.598, 7.612, 16.125], [3.598, 5.688, 15.916], [4.974, 4.856, 20.09], [3.504, 8.352, 21.478], [0.188, 6.909, 14.266], [7.942, 7.14, 11.72], [8.752, 4.859, 21.47], [10.316, 3.15, 16.186], [6.086, 10.105, 20.37], [1.151, 2.723, 17.708], [4.413, 8.017, 16.884], [8.93, 3.284, 17.792], [2.248, 1.364, 19.893], [4.972, 8.353, 20.088], [3.001, 8.167, 13.996], [7.462, 6.611, 21.849], [8.435, 8.188, 13.549], [0.842, 6.61, 20.378], [6.091, 6.606, 20.375], [3.507, 4.853, 21.483], [7.586, 4.927, 17.698], [0.695, 1.953, 14.786], [3.76, 9.989, 18.413], [0.995, 4.872, 15.889], [4.36, 7.266, 12.964], [9.905, 8.473, 14.463], [5.069, 6.628, 15.944], [6.565, 8.91, 12.09], [6.417, 6.704, 18.148], [6.652, 10.183, 18.254], [2.194, 4.841, 17.777], [8.413, 2.518, 11.31], [6.635, 6.306, 10.418]]}, "structure_after_r2SCAN": {"cell_angstrom": [10.5, 10.5, 27.0], "elements": "Si O O Si O O O O O O O O O O Si O O O O Si O Si O Si O O O Si O O Si O Si Si O O O O O Si O O Si Si Si Si Si O O O O O O Si Si O O O Si Si Si Si O O O O O O Si Si O O O O Hf O O Hf Hf O O Hf O O O O O Hf Hf O O Hf Hf O O Hf O O O O O Hf O O O Hf Hf Hf O O Hf O O O Hf O O O O O O O O Hf O Hf Hf Hf Hf O O O O O O O O Hf Hf Hf Hf O O O Li Ge Ge O O O Li O O", "tags": "100111110011010010000000101011011001100100010100000110010011110011111001221221222221111112221121211121212221121212221122112211212111221212221111111111111", "positions_angstrom": [[5.704, 5.1, 9.752], [6.033, 1.217, 6.131], [3.886, 8.082, 8.447], [3.116, 5.09, 11.523], [0.7, 9.843, 13.908], [9.819, 7.197, 10.911], [9.94, 0.797, 9.57], [6.252, 3.614, 10.318], [4.447, 2.524, 7.858], [1.002, 2.716, 5.094], [2.728, 3.541, 11.814], [6.332, 1.071, 11.395], [8.086, 0.843, 7.817], [1.411, 7.778, 9.529], [3.244, 1.565, 8.388], [6.092, 9.52, 7.663], [1.738, 5.914, 11.275], [9.304, 9.105, 7.866], [6.905, 5.936, 5.86], [1.547, 9.244, 5.698], [5.449, 5.414, 8.11], [9.769, 4.477, 8.327], [0.288, 3.91, 7.227], [2.596, 6.413, 5.821], [9.51, 4.939, 15.842], [10.462, 9.365, 5.419], [7.892, 9.788, 10.009], [6.982, 0.121, 6.834], [8.419, 0.179, 13.909], [4.174, 5.243, 10.313], [2.14, 1.703, 5.709], [5.445, 9.992, 14.58], [3.837, 9.646, 14.495], [4.805, 9.402, 8.634], [7.857, 9.764, 5.765], [8.974, 3.265, 8.984], [3.146, 0.246, 13.564], [8.753, 5.523, 7.637], [1.642, 5.239, 5.223], [1.875, 2.366, 11.116], [5.622, 3.816, 5.959], [9.032, 7.354, 5.802], [8.516, 5.862, 6.073], [6.579, 10.034, 10.933], [4.952, 2.414, 6.307], [9.601, 2.303, 10.124], [9.152, 8.893, 6.231], [4.192, 6.049, 5.802], [2.104, 0.169, 5.157], [2.278, 7.878, 5.116], [9.487, 4.816, 5.212], [2.786, 1.805, 9.902], [7.168, 3.17, 18.104], [5.515, 5.344, 6.474], [2.284, 7.912, 8.198], [5.256, 9.536, 10.164], [2.138, 6.531, 7.376], [2.01, 1.713, 7.345], [8.867, 10.341, 8.832], [1.592, 0.698, 13.656], [0.648, 6.549, 10.268], [6.9, 2.642, 11.499], [3.814, 0.082, 8.225], [1.738, 9.137, 7.302], [0.15, 5.357, 9.333], [0.5, 2.972, 10.534], [6.267, 7.146, 14.155], [6.925, 5.208, 15.877], [8.667, 1.246, 15.051], [0.465, 4.179, 5.637], [3.65, 2.209, 5.36], [9.103, 2.741, 14.551], [8.277, 10.074, 21.708], [3.03, 3.062, 21.726], [5.728, 10.269, 16.739], [3.03, 10.067, 21.713], [5.473, 6.56, 21.774], [3.128, 8.403, 17.633], [6.902, 3.063, 20.234], [10.717, 3.066, 21.772], [8.277, 3.07, 21.702], [1.657, 10.068, 20.242], [10.719, 6.57, 21.765], [3.743, 5.725, 12.854], [1.353, 1.252, 12.154], [1.845, 9.96, 18.12], [7.394, 8.807, 16.034], [7.921, 4.352, 14.238], [11.053, 6.454, 16.551], [3.029, 6.57, 21.724], [5.473, 3.057, 21.769], [1.659, 3.069, 20.251], [7.213, 9.076, 14.099], [8.475, 5.454, 12.787], [11.042, 4.817, 19.956], [8.394, 8.167, 17.648], [3.066, 8.315, 19.762], [9.616, 6.506, 17.961], [9.761, 1.033, 16.272], [4.802, 1.532, 16.82], [8.314, 8.317, 19.757], [2.754, 6.374, 14.518], [11.04, 8.319, 19.95], [1.913, 6.614, 18.134], [3.069, 4.82, 19.769], [9.572, 8.318, 21.339], [4.321, 1.31, 21.347], [8.386, 1.623, 17.745], [9.951, 8.21, 16.062], [8.315, 4.825, 19.753], [3.119, 1.044, 17.639], [5.472, 10.06, 21.772], [3.376, 9.943, 16.03], [10.718, 10.068, 21.765], [9.568, 1.318, 21.336], [8.312, 1.318, 19.75], [7.312, 1.297, 15.998], [6.749, 3.28, 12.984], [11.041, 1.321, 19.952], [5.786, 1.311, 19.95], [2.159, 7.656, 15.995], [4.202, 5.654, 15.723], [5.791, 4.814, 19.959], [4.321, 8.31, 21.348], [0.732, 6.829, 14.156], [8.094, 7.008, 11.72], [9.569, 4.817, 21.339], [11.028, 3.116, 16.104], [6.903, 10.063, 20.239], [1.887, 2.715, 17.604], [5.058, 7.94, 16.738], [9.667, 3.217, 17.676], [3.065, 1.322, 19.762], [5.789, 8.311, 19.956], [3.645, 8.154, 13.907], [8.279, 6.569, 21.718], [8.912, 8.106, 13.41], [1.66, 6.568, 20.247], [6.908, 6.564, 20.244], [4.324, 4.811, 21.352], [8.293, 4.884, 17.58], [1.371, 1.846, 14.766], [4.482, 9.955, 18.264], [1.634, 4.853, 15.783], [4.902, 7.271, 12.769], [10.401, 8.359, 14.322], [5.687, 6.572, 15.757], [6.763, 8.836, 12.054], [7.136, 6.655, 18.034], [7.391, 10.136, 18.119], [2.97, 4.832, 17.594], [8.501, 2.357, 11.289], [6.701, 6.204, 10.458]]}, "run_times": ["melt and quench of 2 cells with the learned potential PET-MAD, 64 runs (153 atoms): 1,897 to 5,195 s each on 4 vCPUs (AMD EPYC, Intel Xeon).", "r²SCAN relaxation, 127 runs (153 atoms): 91 to 842 s each on 16 vCPUs (AMD EPYC, Intel Xeon).", "HSE06 single point, 4 runs (153 atoms): 380 to 517 s each on 16 vCPUs (AMD EPYC)."]}